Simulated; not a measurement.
{"formula": "K3CuGe4", "space_group": "Pmmn", "property": "refractive index and optical absorption", "method": {"name": "r²SCAN by independent particles, moved to HSE06's gap, without excitons, local fields, phonons or spin–orbit coupling", "program": "dft", "known_error": "In our tests on 54 crystals with direct gaps over 1.2 eV, it missed the refractive index measured below the gap by 3% on average, while Abbe numbers were about a quarter too high, and absorption near the edge was often only half the measured."}, "notes": ["The onsets share the error of HSE06's gap. In our tests on 80 compounds of Cu or Ag, HSE06 missed the measured gap by 0.35 eV on average, and was usually too narrow.", "The remaining notes are on the crystal's structure and ground state.", "In an intermetallic compound, boride, carbide or silicide of a transition metal, the gap in r²SCAN can be too wide as well as too narrow."], "values": {"refractive_index_at_long_wavelengths": 2.95, "electronic_permittivity": 8.83, "refractive_index_at_589_nm": 3.76, "refractive_index_at_589_nm_by_polarisation": {"along a": 3.61, "along b": 3.2, "along c": 4.47}, "birefringence_at_long_wavelengths": 0.768, "birefringence_at_589_nm": 1.274, "abbe_number": null, "onset_of_direct_absorption_at_1_per_μm_eV": 1.73, "onset_above_band_gap_eV": 0.39, "onset_of_direct_absorption_at_10_per_μm_eV": 1.86, "direct_absorption_at_589_nm_per_μm": 18, "efficiency_of_an_ideal_solar_cell_0.5_μm_thick_by_direct_absorption_percent": 20.6}, "structure": {"origin_choice": 2, "cell": {"a": 6.665, "b": 11.987, "c": 5.841}, "sites": [["K", "2a", 0.25, 0.25, 0.0628], ["K", "4e", 0.25, 0.0131, 0.6627], ["Cu", "2b", 0.25, 0.75, 0.8094], ["Ge", "4e", 0.25, 0.6388, 0.1619], ["Ge", "4f", 0.5503, 0.25, 0.5452]], "relaxed_in": "r²SCAN", "starting_structure": "a calculated one from the Alexandria database"}, "ground_state": {"method": "r²SCAN", "program": "dft", "energy_above_hull_meV_per_atom": 0, "magnetic_order": "none"}, "notes_on_the_results": {"notes": ["Every transition is moved up by 0.41 eV, which makes the least direct gap 1.64 eV, as in HSE06. The band gap in HSE06 is 1.34 eV, and without phonons nothing is absorbed between the two.", "The transition across r²SCAN's least direct gap, at Γ, is forbidden or nearly so: its Kane energy 2|p|²/m is under 0.01 eV. The first transition at that point whose mean Kane energy is 1 eV or more lies 0.27 eV higher.", "Some polarisation reaches 1 per μm at 1.72 eV, and at 1.81 eV all of them do, a spread of 0.09 eV. By axis, it is first reached at 1.79 eV along a, 1.81 eV along b and 1.72 eV along c.", "Up to 9 eV, the mean ε₂, smoothed by 0.1 eV, has peaks of 9.8 at 2.3 eV and 12 at 3.8 eV.", "Light of 589 nm lies above the direct gap, so the index there is the real part of a complex one, which we haven't tested and which can change fast with the wavelength. The mean index doesn't rise from 656 nm to 486, where it is 3.96 and 3.27, so it has no Abbe number.", "The mean indices, the absorption, its onsets and the efficiency are from n and k averaged over the three principal polarisations, whose permittivities are the eigenvalues of the complex tensor. The electronic permittivity is the mean of those eigenvalues in the static limit, and so needn't be the mean index squared. At 589 nm the three polarisations have indices of 3.20, 3.61 and 4.47, and coefficients 4πk/λ of 3.0, 6.9 and 45 per μm. Where the polarisations differ much, a real film or powder can be far from their mean, depending on its grains' size and orientation.", "Sunlight (AM1.5G) offers 35.1 mA/cm² above the band gap of 1.34 eV, of which a film 500 nm thick on a mirror, with no reflection at its front, absorbs 21.8 by direct transitions. With only the radiative loss of a perfect absorber with that gap, a film's efficiency would be 20.6%."]}, "run_times": {"this_property": ["HSE06 single point (16 atoms, 32 k-points): 23 s on 32 vCPUs (Intel Xeon).", "r²SCAN single point with independent-particle optics (16 atoms, 48 k-points, 24-point k-mesh for the optics, 185 bands, k·p interpolation between the k-points): 1.8 min on 4 vCPUs (Intel Xeon).", "r²SCAN single point with independent-particle optics (16 atoms, 48 k-points, 1 k-point for the optics, 26 empty bands): 36 s on 4 vCPUs (Intel Xeon).", "Together these used 22 vCPU-minutes."]}}